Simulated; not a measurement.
{"formula": "Ti4GaAlO2", "space_group": "P-6m2", "property": "Bader charges", "method": {"name": "r²SCAN, with Bader's analysis of the density", "program": "our DFT code", "known_error": "In our tests on over 100 crystals, our DFT code's and VASP's mean charges of an element differed by 0.01 e in the median, and by about 0.3 e at most, in perchlorates, where our DFT code's match a calculation with all the electrons."}, "notes": ["Sites are numbered by element in the order of the structure's list, and are given only where an element's atoms differ by 0.05 e or more.", "A Bader charge is not an oxidation state: in a salt it's usually smaller, and in an alloy it also counts how the atoms share the space.", "Our own script averages the atoms' charges, and gives any maximum of the density on a bond between two like atoms of a non-metal or metalloid to those atoms.", "Electrons between the atoms, as in an electride, count as an atom's unless the density has a maximum there."], "structure": {"cell": {"a": 2.899, "c": 14.018}, "sites": [["Ti", "2g", 0, 0, 0.3426], ["Ti", "2h", "1/3", "2/3", 0.1543], ["Ga", "1a", 0, 0, 0], ["Al", "1d", "1/3", "2/3", 0.5], ["O", "2i", "2/3", "1/3", 0.2483]], "relaxed_in": "r²SCAN", "starting_structure": "a calculated one from the Open Quantum Materials Database"}, "values": {"mean_charges_e": {"Ti": 1.16, "Ga": -0.95, "Al": -0.77, "O": -1.46}, "charges_of_unlike_sites_e": {"Ti1": 1.11, "Ti2": 1.21}, "mean_basin_volumes_Å3": {"Ti": 10.9, "Ga": 19.1, "Al": 18.9, "O": 10.1}}, "ground_state": {"method": "r²SCAN", "program": "our DFT code", "energy_above_hull_meV_per_atom": 86, "magnetic_order": "none"}, "run_times": {"this_property": ["Our DFT code, r²SCAN single point with Bader charges (8 atoms, 1,156 k-points): 24 s on 4 vCPUs (AMD EPYC)."]}}